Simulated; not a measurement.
{"formula": "CsKTl2Cl8", "space_group": "I-4", "property": "spin–orbit splittings at the band edges", "method": {"name": "r²SCAN with spin–orbit coupling", "program": "dft", "known_error": "In our tests on 11 semiconductors with no atom heavier than tellurium, r²SCAN's split-off energies were typically 5% under the measured ones (in Carrier and Wei, arXiv:cond-mat/0403409), while its gaps are usually too narrow, and its spin splittings have had only one test against measurement (Sakano et al., arXiv:1205.3005)."}, "notes": ["The bands, and so the gap, were made self-consistent with spin–orbit coupling, with no atom moved.", "The remaining notes are on the crystal's structure and ground state.", "The gap of a halide in r²SCAN+rVV10 is typically 25 to 35% too narrow, by our tests."], "caution": "Some of these results are doubtful; see the notes after them.", "values": {"r²SCAN_gap_without_the_coupling_eV": 2.88, "r²SCAN_gap_with_the_coupling_eV": 2.87, "valence_top_at": "Γ", "conduction_bottom_at": "Γ", "valence_spin_splitting_meV": 4, "conduction_spin_splitting_meV": 0, "conduction_spin_splitting_coefficient_α_eV_Å": "under 0.05"}, "structure": {"cell": {"a": 7.12, "c": 15.314}, "sites": [["Cs", "2a", 0, 0, 0], ["K", "2c", 0, 0.5, 0.25], ["Tl", "2b", 0, 0, 0.5], ["Tl", "2d", 0, 0.5, 0.75], ["Cl", "8g", 0.1553, 0.2374, 0.4084], ["Cl", "8g", 0.1797, 0.733, 0.8337]], "relaxed_in": "r²SCAN+rVV10", "starting_structure": "a calculated one from the Alexandria database"}, "ground_state": {"method": "r²SCAN+rVV10", "program": "dft", "energy_above_hull_meV_per_atom": 32, "magnetic_order": "none"}, "notes_on_the_results": {"notes": ["Without the coupling, the valence edge at Γ has three levels within 21 meV. With it, the second pair of levels there lies 2.1 meV lower than the first, and the third 82 meV lower. The closest fit to one threefold level has a split-off energy of 79 meV. That doesn't count as a value, since without the coupling another level lies only 132 meV beyond them, and may be among those pairs.", "Without the coupling, the conduction edge isn't a threefold level that lies clear of the other bands, so it gets no split-off energy.", "Spins at the valence edge: the band's two branches lie 4.5 meV apart. The edge lies 0.040 Å⁻¹ from Γ, where time reversal makes them meet, and under 1 meV higher than the band there. At Γ the level is fourfold, or nearly, so no one linear coefficient describes it. In the directions that were tried, a step of 0.004 Å⁻¹ parts the two levels nearest the gap as an α of up to 0.05 eV Å would, which doesn't count.", "Spins at the conduction edge: the band's two branches lie within 1 meV of each other. Near Γ they have no splitting that is linear in k, or one with a coefficient under 0.05 eV Å."]}, "run_times": {"this_property": ["r²SCAN single point, 2 runs (12 atoms): 9 s (32 k-points) and 10 s (128 k-points) on 4 vCPUs (AMD EPYC).", "r²SCAN single point with band energies, 2 runs (12 atoms, 32 k-points): 5 s (bands at 3 k-points) and 10 s (bands at 24 k-points) on 4 vCPUs (AMD EPYC).", "r²SCAN+SOC single point with band energies (12 atoms, 32 k-points, with a search for the band edges over many further k-points): 36 s on 16 vCPUs (Intel Xeon).", "Together these used 12 vCPU-minutes."]}}